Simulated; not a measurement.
{"fragment": "CHCHCHCHC", "formula": "C5H4", "face": "Ir(111)", "about": "Part of a network of reactions for the thermal atomic layer deposition of Ir on itself. The slab was cut from the crystal at rev-vdW-DF2's lattice (a = 3.859 Å), and is 11.1 Å thick, with its lowest 67% of atoms held. In rev-vdW-DF2's tests of this slab with Cl, CO and an adatom, a finer k-mesh than the energies' moved an energy of adsorption by up to 0.02 eV (1.0%), a wider cell (where the site was the same) by 0.05 eV (2.3%), and more held layers by 0.06 eV (2.9%), where the percentages are of those energies' mean size.", "method": "Plane-wave PAW DFT. rev-vdW-DF2 made the structures and vibrations, from starts that learned potentials proposed, and r²SCAN+rVV10, optB88-vdW and RPBE are single points on those structures. optB88-vdW is close kin to rev-vdW-DF2, so their agreement shows little, and RPBE has no dispersion, so it binds large fragments too weakly. A star marks what is adsorbed. Each fragment is alone in its cell on a clean face, where a film that grows is crowded and rough. Energies are electronic, with no zero-point energy unless they say so. The slab is Ir96, with its lowest 64 atoms held, in a cell of 1.03 nm² by 27.5 Å, with a dipole correction. Its k-mesh is 2×2 shifted for structures and 3×3 shifted for energies, which are extrapolated from a Gaussian smearing of 0.2 eV. Each energy had a search for lower electronic states. rev-vdW-DF2's also tested for a magnet, and the other methods have spin only where it found one. Free molecules and solids were relaxed in rev-vdW-DF2 too, in cells and meshes of their own, and each method has one cutoff for them and the slab. Atoms count as bonded within 1.22 times the sum of their covalent radii plus 0.1 Å, and hollows of different stacking aren't told apart. Wavenumbers are with the slab held still, so by the reduced mass the stretch of a bond to one of its atoms is too low, by up to about half where that atom is much the lighter.", "search": "The learned potential PET-MAD relaxed 112 starts, which were made by docking it at random sites. It then tried 96 changes to the lowest. Another learned potential relaxed 144 more starts. DFT relaxed 5 of the proposed structures.", "known_errors": ["Against 9 binding energies of H, O and small molecules on Ru, Rh and Ir, derived from measurements, the mean absolute error was 0.33 eV (29% of the mean size) in rev-vdW-DF2, 0.49 (43%) in r²SCAN+rVV10, 0.33 (29%) in optB88-vdW and 0.29 (25%) in RPBE. In rev-vdW-DF2, all of them were too strong. RPBE's error is mostly that of NH₃ and two alkanes, which it binds too weakly or not at all. In rev-vdW-DF2, 7 differences between them of over 0.2 eV (0.61 on average) were 25% off, and 100% had the right sign. So rev-vdW-DF2 missed our pass mark (0.2 eV and 25%, with differences under 50% off and 85% right in sign). Trends between faces are barely tested. No measured case had a halogen, a precursor or a large ligand, or was on Mo or a compound.", "A random 75 early fragments were searched again, about three times as hard and from another seed. In rev-vdW-DF2 that found a state over 0.1 eV lower (3% of a mean formation energy) in 6 of them, by at most 0.8 eV. The larger ones among them had had about 50 to 65 starts on PET-MAD, where later ones have 112."], "first_starts_that_became_something_else_on_PET-MAD": {"cyclo[CCHCHCHCH]*": 3, "CCHCHCHC* + H*": 1, "CHCHCHCCH*": 1}, "formation_energy_eV": {"reaction": "5 CH4(g) → CHCHCHCHC* + 8 H2(g)", "rev-vdW-DF2": 4.0, "r²SCAN+rVV10": 4.36, "optB88-vdW": 4.21, "RPBE": 5.92, "range": "1.92 eV, 42% of their mean size (0.36 eV without RPBE)", "signs": "agree"}, "in_rev-vdW-DF2": {"bonded": "C to 3 Ir; C to 1 Ir (×3); C to 2 Ir", "bonds_to_the_slab_Å": {"C1–Ir(s)": [2.0, 2.0, 2.1], "C2–Ir(s)": [2.18], "C4–Ir(s)": [2.31], "C6–Ir(s)": [2.18], "C8–Ir(s)": [2.07, 2.09]}, "own_bonds_Å": {"C1–C2": 1.43, "C2–H3": 1.09, "C2–C4": 1.48, "C4–H5": 1.09, "C4–C6": 1.43, "C6–H7": 1.1, "C6–C8": 1.47, "C8–H9": 1.1}, "bader_charge_e": -0.5, "bader_charges_e": {"C1": -0.37, "C2": -0.06, "H3": 0.07, "C4": -0.06, "H5": 0.06, "C6": -0.06, "H7": 0.06, "C8": -0.21, "H9": 0.06}, "work_function_eV": {"clean": 5.75, "with_it": 4.82}, "d_band_centre_of_the_bonded_atoms_when_clean_eV": -2.13, "largest_move_of_a_slab_atom_Å": 0.23, "wavenumbers_cm-1": "196 234 313 341 441 458 520 527 576 602 739 790 815 830 890 934 1002 1110 1155 1165 1311 1333 1379 2973 3017 3055 3068", "poses_and_their_eV_above_it_on_the_structures_mesh": [["C to 3 Ir; C to 1 Ir (×3); C to 2 Ir", 0.0], ["C to 3 Ir; C to 1 Ir (×3); C to 2 Ir", 0.07], ["C to 3 Ir; C to 1 Ir (×3); C to 2 Ir", 0.09], ["C to 3 Ir (×2); C to 1 Ir (×2)", 0.48], ["C to 3 Ir; C to 1 Ir; C to 2 Ir", 0.63]], "structure_Å": "C1 0.00 0.00 1.30; C2 -1.14 -0.32 2.10; H3 -1.15 -1.18 2.77; C4 -2.21 0.68 2.28; H5 -3.09 0.33 2.82; C6 -2.05 2.10 2.17; H7 -2.76 2.71 2.74; C8 -0.82 2.75 1.70; H9 -0.16 3.21 2.45; Ir(s) -1.42 -0.87 0.01; Ir(s) 1.39 -0.84 0.13; Ir(s) 0.04 1.64 0.15; Ir(s) -2.82 1.53 0.21; Ir(s) -1.34 3.93 0.08"}, "run_times": ["a search for a fragment's poses with the learned potential PET-MAD (105 atoms): 768 s on 16 vCPUs (AMD EPYC).", "relaxations with a learned potential, and not DFT (105 atoms): 26 s on one shared H100.", "rev-vdW-DF2 relaxation of a slab, 6 runs (96 to 105 atoms): 58 to 286 s each on 16 vCPUs (AMD EPYC).", "rev-vdW-DF2 single point on a slab, with a search for lower electronic states, 3 runs (96 to 105 atoms): 30 to 667 s each on 16 vCPUs (AMD EPYC).", "r²SCAN+rVV10 single point on a slab, with a search for lower electronic states, 2 runs (96 to 105 atoms): 206 to 280 s each on 16 vCPUs (AMD EPYC).", "optB88-vdW single point on a slab, with a search for lower electronic states, 2 runs (96 to 105 atoms): 52 to 91 s each on 16 vCPUs (AMD EPYC).", "RPBE single point on a slab, with a search for lower electronic states, 2 runs (96 to 105 atoms): 39 to 81 s each on 16 vCPUs (AMD EPYC).", "rev-vdW-DF2 force constants of an adsorbate by finite differences in the DFT code, 2 runs (105 atoms): 764 to 868 s each on 16 vCPUs (AMD EPYC)."]}